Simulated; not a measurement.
{"formula": "Li3Rh2US6", "space_group": "C2/m", "property": "refractive index and optical absorption", "method": {"name": "r²SCAN by independent particles, moved to HSE06's gap, without excitons, local fields, phonons or spin–orbit coupling", "program": "dft", "known_error": "In our test on PbTe, whose gap spin–orbit coupling nearly closes, this method falsely made it a solar cell of 28% efficiency."}, "notes": ["Spin–orbit coupling, which is left out, splits a partly filled f shell, and may change the gap and this spectrum markedly.", "The onsets share the error of HSE06's gap. We have no test on such magnets, and in our tests on four magnetic dioxides of actinides HSE06 missed the measured gap by 0.3 eV on average.", "The remaining notes are on the crystal's structure and ground state.", "A partly filled 5f shell has several states in r²SCAN, and a calculation can end in one that is up to 0.1 eV per atom above the lowest, with another gap and another ranking of the magnetic orders.", "The ground state's moments on uranium are the spins alone, without the orbital moments that spin–orbit coupling brings. The real moments on uranium, and their order, may be quite different, or they may vanish.", "r²SCAN puts the filled 5f levels of uranium too high and the empty ones too low, so the real gap may be much wider than r²SCAN's.", "r²SCAN can choose the wrong magnetic order, or give one to a crystal that really has none."], "caution": "Some of these results are doubtful; see the notes after them.", "values": {"refractive_index_at_long_wavelengths": 3.96, "electronic_permittivity": 16.0, "refractive_index_at_589_nm": 2.32, "refractive_index_at_589_nm_by_polarisation": {"along b": 1.97, "along a": 2.03, "perpendicular to the ab plane": 2.94}, "birefringence_at_long_wavelengths": 1.369, "birefringence_at_589_nm": 0.968, "abbe_number": null, "onset_of_direct_absorption_at_1_per_μm_eV": 0.64, "onset_above_band_gap_eV": 0.24, "onset_of_direct_absorption_at_10_per_μm_eV": 0.99, "direct_absorption_at_589_nm_per_μm": 4.2, "efficiency_of_an_ideal_solar_cell_0.5_μm_thick_by_direct_absorption_percent": 8.9}, "structure": {"cell": {"a": 6.181, "b": 10.688, "c": 6.524, "beta": 108.25}, "sites": [["Li", "2a", 0, 0, 0], ["Li", "4g", 0, 0.334, 0], ["Rh", "4h", 0, 0.1671, 0.5], ["U", "2d", 0, 0.5, 0.5], ["S", "4i", 0.2112, 0, 0.7344], ["S", "8j", 0.2392, 0.1838, 0.2676]], "relaxed_in": "r²SCAN", "starting_structure": "a calculated one from the Alexandria database"}, "ground_state": {"method": "r²SCAN", "program": "dft", "energy_above_hull_meV_per_atom": 33, "magnetic_order": "antiferromagnetic"}, "notes_on_the_results": {"notes": ["Spin–orbit coupling takes much of r²SCAN's gap, so this spectrum, which lacks it, may be far from the real one.", "Every transition is moved up by 0.44 eV, which makes the least direct gap 0.60 eV, as in HSE06. The band gap in HSE06 is 0.40 eV, and without phonons nothing is absorbed between the two.", "The transition across r²SCAN's least direct gap is forbidden or nearly so: its Kane energy 2|p|²/m is under 0.01 eV. The first transition at that point whose mean Kane energy is 1 eV or more lies 2.76 eV higher.", "Some polarisation reaches 1 per μm at 0.62 eV, and at 0.86 eV all of them do, a spread of 0.25 eV. The first polarisation lies at 5° from a and the last perpendicular to the ab plane, 85° apart.", "Up to 8 eV, the mean ε₂, smoothed by 0.1 eV, has peaks of 20 at 1.2 eV and 11 at 4.0 eV.", "Light of 589 nm lies above the direct gap, so the index there is the real part of a complex one, which we haven't tested and which can change fast with the wavelength. The mean index rises by 0.9493 from 656 to 486 nm, for an Abbe number of 1.4, which doesn't count, since the crystal absorbs at or near those wavelengths.", "The mean indices, the absorption, its onsets and the efficiency are from n and k averaged over the three principal polarisations, whose permittivities are the eigenvalues of the complex tensor. The electronic permittivity is the mean of those eigenvalues in the static limit, and so needn't be the mean index squared. At 589 nm the three polarisations have indices of 1.97, 2.03 and 2.94, and coefficients 4πk/λ of 8.1, 3.7 and 0.94 per μm. The onsets that are given for single polarisations are for linear ones, which needn't be these. Where the polarisations differ much, a real film or powder can be far from their mean, depending on its grains' size and orientation.", "Sunlight (AM1.5G) offers 66.9 mA/cm² above the band gap of 0.40 eV, of which a film 500 nm thick on a mirror, with no reflection at its front, absorbs 61.3 by direct transitions. With only the radiative loss of a perfect absorber with that gap, a film's efficiency would be 8.9%. That is as uncertain as the absorption near the edge.", "The shift exceeds the gap that it corrects, so the strength of the absorption near the edge is uncertain. Where that absorption is strong, the index is uncertain too, even at long wavelengths. In a magnet one shift for all transitions is crude, and those within an ion's own shell, which colour many such crystals, are missing. With uranium, spin–orbit coupling could lower the edge by anything from almost nothing to about 1.2 eV, and no value from this spectrum is corrected for that. If p, d or f levels of uranium form a band edge, spin–orbit coupling mixes them, which can brighten a weak or forbidden transition, though not one that parity forbids, and can shrink the spread between polarisations. r²SCAN misplaces the f levels of uranium, so the transitions from or to them are unreliable."]}, "run_times": {"this_property": ["HSE06 single point with band energies, 3 runs (24 atoms, 18 k-points, spin-polarised): from 5.3 min (bands at 5 k-points) to 18 min (bands at 8 k-points) on 16 vCPUs, summing to 36 min.", "PBEsol+U single point, 2 runs (24 atoms, 8 k-points, spin-polarised): 39 to 41 s each on 4 vCPUs (Intel Xeon).", "PBEsol+U search for the lowest filling of the orbitals (24 atoms, 8 k-points, spin-polarised, light settings): 85 s on 4 vCPUs (Intel Xeon).", "r²SCAN single point with independent-particle optics, 2 runs (24 atoms, 224 k-points, spin-polarised): 3.0 min (1 k-point for the optics, 73 empty bands) and 42 min (127 empty bands, k·p interpolation between the k-points) on 16 vCPUs (Intel Xeon).", "Together these used 22 vCPU-hours."]}}